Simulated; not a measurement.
{"formula": "TlYGeBr6", "space_group": "P312", "property": "Bader charges", "method": {"name": "r²SCAN+rVV10, with Bader's analysis of the density", "program": "our DFT code", "known_error": "In our tests on over 100 crystals, our DFT code's and VASP's mean charges of an element differed by 0.01 e in the median, and by about 0.3 e at most, in perchlorates, where our DFT code's match a calculation with all the electrons."}, "notes": ["A Bader charge is not an oxidation state: in a salt it's usually smaller, and in an alloy it also counts how the atoms share the space.", "Our own script averages the atoms' charges, and gives any maximum of the density on a bond between two like atoms of a non-metal or metalloid to those atoms.", "The values leave out spin–orbit coupling.", "The remaining notes are on the crystal's structure and ground state.", "The gap of a halide in r²SCAN+rVV10 is typically 25 to 35% too narrow, by our tests.", "With spin–orbit coupling a gap in r²SCAN+rVV10 is usually too narrow, so it needn't be nearer the real one than the gap without."], "values": {"mean_charges_e": {"Tl": 0.73, "Y": 2.08, "Ge": 1.03, "Br": -0.64}, "mean_basin_volumes_Å3": {"Tl": 32.8, "Y": 14.8, "Ge": 17.5, "Br": 40.1}}, "structure": {"cell": {"a": 7.232, "c": 6.89}, "sites": [["Tl", "1a", 0, 0, 0], ["Y", "1d", "1/3", "2/3", 0.5], ["Ge", "1f", "2/3", "1/3", 0.5], ["Br", "6l", -0.0001, 0.3721, 0.2658]], "relaxed_in": "r²SCAN+rVV10", "starting_structure": "a calculated one from the Alexandria database"}, "ground_state": {"method": "r²SCAN+rVV10", "program": "our DFT code", "energy_above_hull_meV_per_atom": 29, "magnetic_order": "none"}, "notes_on_the_results": {"notes": ["The basins leave out 2% of the cell, where the density is under 0.001 electrons per bohr³."]}, "run_times": {"this_property": ["Our DFT code, r²SCAN+rVV10 single point with Bader charges (9 atoms, 150 k-points): 36 s on 4 vCPUs (Intel Xeon)."]}}